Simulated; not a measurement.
{"material": "amorphous SiO₂/largely crystalline HfO₂ with an oxide layer of 50% Mg and 50% Po, at 10.9×10¹⁴ cations/cm²", "family": "thinner and thicker dipole layers between amorphous silica and largely crystalline hafnia", "design": {"dopant": "Mg", "codopant": "Po", "share": 50, "cations": 12}, "added_cations_1e14_per_cm2": {"Mg": 5.44, "Po": 5.44}, "method": "Learned potentials made this structure. NEP89 quenched the two films, and PET-MAD relaxed them, and then, with every mass set to 25 u, melted the middle of the stack at 5000 K, held it at 3200 K for 4.5 ps, cooled it to 1400 K in 9 ps and then to 100 K, and relaxed it. r²SCAN at 500 eV (PAW, Γ point, dipole correction) then relaxed it for up to 12 steps, towards 0.12 eV/Å. Atoms tagged 0 stayed where the potentials put them, and those tagged 2 moved as one body. The undoped stacks' and crystalline oxides' values were calculated beforehand in the DFT code, with the same PAW files. A threshold shift is the vacuum step of a blank, which is the same stack with a layer of HfO₂, less this stack's. The blank's layer has as many cations as this one. What HSE06 adds to the blank is taken from a blank with eight. No cell was tested for whether bonds still join the silica to the hafnia.", "check_against_measurements": "At this dose the method failed its check. With La, Al and Y, mean shifts from the blank were 0.37 V off, where predicting no shift gives 0.29, though the three came out in the measured order. From the stack with no layer, which wasn't the check's zero, they were 0.20 V off. The measured values were interpolated or scaled from other doses, and the other elements and quantities are unchecked at this one. Measured with Mg alone, in other stacks: −0.2 V (Ritzenthaler et al., ICICDT 2015) and −0.5 V (Sato et al., VLSI Symposium 2008), both at unknown doses. No measured shift was compared for Po.", "limits": "There is no silicon channel, gate metal or fixed charge, and the layer was put at the interface by hand. The potentials have no explicit long-range electrostatics. PET-MAD's energies favour large dipoles more than r²SCAN's do, so it probably exaggerates differences between layers. The slab's free faces can set its gap. The melt's height is fixed by an assumed volume for each oxide, which the added thickness mostly repeats.", "note": "This is one small glass. Its step scatters from glass to glass by 0.6 to 1.2 V, depending on the layer, so only the mean of many is a prediction. A state's shares are as the DFT code divides it among the atoms, and another division would give other shares.", "zero_of_the_shifts": "The blank only adds HfO₂ to HfO₂, which should shift nothing, yet its vacuum step lies 0.41 ± 0.05 V from that of the stack with no layer, for an unknown cause. So the zero of these shifts is unsure by about that much, and those from the blank were mostly more negative than the measured ones.", "threshold_shift_of_all_cells_V": {"mean": -0.661, "standard_error": 0.072, "cells": 127, "mean_from_the_stack_with_no_layer": -0.252}, "r2SCAN": {"vacuum_step_hafnia_less_silica_eV": -0.652, "slab_gap_eV": 2.764, "highest_filled_state_shares": {"O": 0.95, "Si": 0.0, "Hf": 0.05, "Po": 0.0, "Mg": 0.0}, "lowest_empty_state_shares": {"O": 0.49, "Si": 0.01, "Hf": 0.03, "Po": 0.42, "Mg": 0.04}, "threshold_shift_V": -1.141, "largest_force_left_eV_per_angstrom": 0.13, "dopants": {"Mg": {"effective_coordination_number": 4.3, "oxygen_bond_angstrom": 2.026, "share_of_its_oxygens_on_Si": 0.42, "share_of_its_oxygens_on_Hf": 0.58}, "Po": {"effective_coordination_number": 3.94, "oxygen_bond_angstrom": 2.108, "share_of_its_oxygens_on_Si": 0.41, "share_of_its_oxygens_on_Hf": 0.41}}, "Si_O_Si_bridges": 39, "oxygens_on_one_Si": 18, "O_O_bonds": 0}, "structure_from_the_learned_potentials": {"cell_angstrom": [10.5, 10.5, 30.0], "elements": "O O O O O O Si Si Si O O O Si O Si Si Si Si O O O O O Si O O O Si O O Si O O O Si O O O Si O O Si O O O O O Si Si O Si O O O O O Si O O Si O Si O Si Si Si O O Si O O O O Hf Hf O Hf Hf O O Hf O O O Hf O O O O O O O Hf O Hf O O O O O Hf Hf O O O Hf Hf Hf O Hf O Hf O O O Hf O Hf O O O O O Hf O O O O O Hf O O Hf O Hf O O O Hf O O Hf Hf O O Po Mg O O O O O Po Mg O Mg O O O O Mg Po Mg O O O Po O Mg Po Po O O O", "tags": "110011000000110100011000011101011011011011000001000010111000010101010111122221121222212121222121212221222112111121121212212111122212111111112212111111111111111111111111111111", "positions_angstrom": [[3.988, 7.771, 10.601], [3.696, 6.995, 13.219], [2.245, 6.961, 5.971], [9.739, 0.756, 5.185], [2.906, 2.832, 11.06], [7.866, 9.98, 8.957], [4.377, 3.445, 6.753], [8.325, 4.834, 6.533], [2.793, 5.748, 6.9], [3.972, 4.904, 6.12], [1.731, 2.239, 8.823], [9.006, 8.667, 5.512], [7.007, 0.673, 11.754], [1.798, 8.527, 11.957], [6.05, 4.673, 8.761], [8.907, 9.676, 10.2], [5.438, 9.182, 6.589], [8.047, 7.608, 6.31], [8.058, 1.578, 6.955], [4.098, 4.962, 15.075], [3.49, 5.295, 10.657], [2.16, 9.079, 7.722], [0.265, 2.458, 6.761], [9.608, 6.411, 8.544], [4.755, 3.789, 8.313], [6.616, 3.908, 10.084], [4.212, 6.828, 18.792], [2.294, 10.102, 12.122], [3.973, 8.956, 5.914], [5.488, 4.377, 12.744], [6.451, 1.424, 6.833], [7.941, 4.803, 12.057], [9.955, 3.403, 13.014], [10.213, 9.863, 7.392], [9.664, 7.807, 17.516], [0.396, 1.955, 11.054], [1.187, 9.284, 5.314], [5.616, 6.133, 9.326], [4.041, 0.828, 16.297], [9.506, 5.06, 7.646], [9.28, 5.977, 10.068], [2.505, 4.344, 11.505], [5.422, 9.258, 8.232], [1.712, 4.614, 7.371], [3.032, 2.526, 6.639], [6.487, 8.022, 6.183], [5.645, 2.652, 6.121], [4.053, 6.451, 9.676], [9.346, 2.083, 6.095], [3.34, 6.514, 8.212], [2.411, 8.58, 6.186], [6.914, 4.845, 7.38], [8.425, 8.475, 11.07], [8.411, 7.38, 7.918], [10.495, 9.535, 9.747], [2.355, 0.326, 10.667], [1.855, 1.818, 10.363], [0.404, 7.352, 8.315], [8.251, 6.157, 5.596], [1.647, 2.975, 7.394], [6.047, 0.08, 6.029], [3.399, 8.083, 12.098], [5.942, 1.275, 8.366], [6.634, 3.856, 11.741], [10.173, 9.781, 5.771], [6.288, 10.348, 9.089], [8.738, 3.546, 5.611], [5.961, 0.09, 10.656], [0.667, 8.96, 8.336], [6.862, 2.268, 12.05], [8.746, 8.65, 18.582], [1.318, 4.323, 16.26], [2.29, 1.773, 20.072], [2.111, 4.436, 23.283], [9.108, 4.43, 23.289], [0.359, 0.294, 22.991], [0.364, 7.019, 24.384], [7.62, 8.018, 20.471], [5.155, 9.689, 21.084], [7.362, 5.545, 23.004], [9.126, 0.134, 19.339], [7.362, 0.296, 22.998], [5.614, 5.876, 24.815], [0.344, 3.016, 22.8], [3.86, 1.766, 24.384], [9.332, 9.377, 21.167], [2.109, 0.626, 24.801], [4.379, 9.735, 16.006], [5.608, 3.064, 24.769], [1.54, 0.472, 13.274], [2.119, 8.319, 24.747], [3.878, 8.268, 22.796], [0.355, 1.768, 24.383], [9.065, 4.141, 21.199], [3.869, 7.021, 24.384], [5.033, 1.326, 17.55], [9.115, 8.317, 24.761], [4.167, 1.799, 15.057], [2.115, 5.88, 24.807], [2.103, 3.066, 24.75], [5.614, 9.681, 23.28], [0.451, 8.168, 20.724], [9.111, 0.621, 24.809], [3.864, 0.296, 22.989], [5.619, 8.318, 24.759], [7.509, 2.549, 20.723], [5.699, 0.105, 19.227], [5.614, 4.43, 23.292], [5.824, 7.07, 15.733], [3.917, 8.228, 20.623], [2.122, 4.142, 21.195], [2.049, 0.271, 18.867], [5.606, 0.621, 24.807], [9.312, 1.632, 20.659], [0.106, 8.748, 16.668], [7.358, 1.767, 24.391], [8.516, 3.731, 16.704], [9.11, 9.68, 23.282], [0.526, 9.61, 19.285], [9.117, 5.874, 24.813], [3.868, 3.017, 22.803], [2.811, 6.846, 16.7], [3.866, 5.543, 22.999], [3.77, 3.068, 20.706], [5.526, 4.321, 21.18], [7.374, 3.932, 19.317], [3.819, 9.632, 12.524], [9.102, 3.064, 24.767], [7.356, 3.014, 22.806], [2.112, 9.685, 23.276], [9.352, 9.658, 14.153], [0.361, 5.542, 22.998], [4.673, 8.095, 17.037], [2.168, 9.313, 21.214], [9.121, 5.242, 19.539], [10.408, 6.631, 18.409], [7.512, 1.342, 18.668], [7.51, 6.418, 19.09], [10.38, 3.047, 16.976], [5.742, 7.089, 20.777], [0.358, 8.267, 22.798], [7.367, 7.021, 24.391], [5.755, 5.445, 19.509], [7.368, 8.266, 22.801], [2.452, 0.691, 16.906], [2.378, 5.727, 18.519], [6.674, 2.812, 17.684], [8.553, 0.526, 11.169], [2.099, 6.97, 20.197], [5.517, 1.845, 20.421], [3.978, 4.281, 19.072], [7.146, 7.245, 13.32], [9.724, 3.888, 11.012], [0.438, 2.949, 20.776], [7.346, 10.007, 20.187], [8.12, 6.751, 11.588], [6.77, 10.432, 13.16], [2.591, 4.259, 13.114], [1.025, 4.835, 11.027], [10.487, 1.18, 17.894], [5.326, 6.183, 13.803], [2.259, 5.66, 14.89], [0.548, 0.032, 16.188], [0.017, 3.858, 18.853], [6.014, 8.832, 18.223], [8.659, 7.013, 16.404], [7.5, 8.984, 14.415], [3.65, 9.568, 18.942], [4.184, 3.312, 13.939], [10.116, 1.294, 13.286], [7.335, 5.49, 15.978], [6.053, 4.776, 17.345], [10.454, 1.693, 15.28], [9.33, 6.828, 20.836]]}, "structure_after_r2SCAN": {"cell_angstrom": [10.5, 10.5, 30.0], "elements": "O O O O O O Si Si Si O O O Si O Si Si Si Si O O O O O Si O O O Si O O Si O O O Si O O O Si O O Si O O O O O Si Si O Si O O O O O Si O O Si O Si O Si Si Si O O Si O O O O Hf Hf O Hf Hf O O Hf O O O Hf O O O O O O O Hf O Hf O O O O O Hf Hf O O O Hf Hf Hf O Hf O Hf O O O Hf O Hf O O O O O Hf O O O O O Hf O O Hf O Hf O O O Hf O O Hf Hf O O Po Mg O O O O O Po Mg O Mg O O O O Mg Po Mg O O O Po O Mg Po Po O O O", "tags": "110011000000110100011000011101011011011011000001000010111000010101010111122221121222212121222121212221222112111121121212212111122212111111112212111111111111111111111111111111", "positions_angstrom": [[4.186, 7.838, 10.54], [4.041, 7.071, 13.188], [2.245, 6.961, 5.971], [9.739, 0.756, 5.185], [2.996, 2.907, 11.008], [7.896, 10.008, 8.904], [4.377, 3.445, 6.753], [8.325, 4.834, 6.533], [2.793, 5.748, 6.9], [3.972, 4.904, 6.12], [1.731, 2.239, 8.823], [9.006, 8.667, 5.512], [7.112, 0.698, 11.724], [2.06, 8.523, 11.938], [6.05, 4.673, 8.761], [8.955, 9.72, 10.138], [5.438, 9.182, 6.589], [8.047, 7.608, 6.31], [8.058, 1.578, 6.955], [4.496, 5.025, 14.95], [3.454, 5.417, 10.652], [2.16, 9.079, 7.722], [0.265, 2.458, 6.761], [9.608, 6.411, 8.544], [4.755, 3.789, 8.313], [6.728, 3.903, 10.013], [5.015, 6.675, 18.505], [2.528, 10.104, 12.09], [3.973, 8.956, 5.914], [5.61, 4.45, 12.589], [6.451, 1.424, 6.833], [8.073, 4.795, 12.002], [9.943, 3.288, 13.016], [10.213, 9.863, 7.392], [10.416, 7.749, 16.991], [0.542, 1.928, 11.092], [1.187, 9.284, 5.314], [5.642, 6.124, 9.324], [4.816, 0.731, 15.919], [9.506, 5.06, 7.646], [9.361, 5.945, 10.055], [2.57, 4.394, 11.517], [5.422, 9.258, 8.232], [1.712, 4.614, 7.371], [3.032, 2.526, 6.639], [6.487, 8.022, 6.183], [5.645, 2.652, 6.121], [4.095, 6.499, 9.649], [9.346, 2.083, 6.095], [3.34, 6.514, 8.212], [2.411, 8.58, 6.186], [6.914, 4.845, 7.38], [8.48, 8.507, 10.986], [8.411, 7.38, 7.918], [10.56, 9.587, 9.738], [2.535, 0.364, 10.654], [1.975, 1.838, 10.354], [0.404, 7.352, 8.315], [8.251, 6.157, 5.596], [1.647, 2.975, 7.394], [6.047, 0.08, 6.029], [3.675, 8.127, 12.059], [5.942, 1.275, 8.366], [6.762, 3.87, 11.658], [10.173, 9.781, 5.771], [6.312, 10.346, 9.077], [8.738, 3.546, 5.611], [6.047, 0.095, 10.655], [0.667, 8.96, 8.336], [6.98, 2.295, 11.996], [9.552, 8.604, 18.102], [2.032, 4.199, 15.965], [3.186, 1.672, 19.72], [2.992, 4.402, 22.837], [9.99, 4.395, 22.843], [1.241, 0.26, 22.545], [1.246, 6.985, 23.938], [8.454, 7.972, 19.956], [5.995, 9.636, 20.6], [8.244, 5.511, 22.558], [9.994, 0.062, 18.882], [8.244, 0.262, 22.552], [6.495, 5.841, 24.369], [1.225, 2.982, 22.354], [4.742, 1.732, 23.938], [10.194, 9.327, 20.712], [2.991, 0.592, 24.355], [5.252, 9.656, 15.604], [6.489, 3.03, 24.322], [1.756, 0.395, 13.275], [3.001, 8.285, 24.301], [4.76, 8.234, 22.35], [1.237, 1.733, 23.937], [9.905, 4.11, 20.747], [4.75, 6.987, 23.937], [5.86, 1.242, 17.113], [9.996, 8.282, 24.315], [4.769, 1.747, 14.709], [2.996, 5.845, 24.361], [2.984, 3.032, 24.304], [6.496, 9.647, 22.833], [1.286, 8.105, 20.321], [9.992, 0.587, 24.363], [4.745, 0.262, 22.543], [6.5, 8.283, 24.313], [8.397, 2.506, 20.351], [6.597, 0.027, 18.767], [6.495, 4.396, 22.846], [6.442, 6.947, 15.572], [4.791, 8.141, 20.227], [3.031, 4.139, 20.685], [2.871, 0.132, 18.576], [6.487, 0.587, 24.361], [10.159, 1.58, 20.199], [0.867, 8.677, 16.118], [8.24, 1.733, 23.945], [9.412, 3.948, 16.498], [9.991, 9.646, 22.836], [1.354, 9.423, 18.792], [9.999, 5.84, 24.367], [4.75, 2.983, 22.357], [3.432, 6.88, 16.574], [4.748, 5.509, 22.553], [4.669, 2.953, 20.286], [6.401, 4.241, 20.753], [8.212, 3.822, 18.892], [4.065, 9.682, 12.475], [9.983, 3.03, 24.321], [8.238, 2.98, 22.36], [2.994, 9.651, 22.83], [9.562, 9.609, 13.878], [1.242, 5.508, 22.552], [5.307, 8.059, 16.833], [3.034, 9.333, 20.711], [9.93, 5.167, 19.02], [11.113, 6.471, 17.766], [8.406, 1.178, 18.061], [8.311, 6.335, 18.572], [11.15, 2.991, 16.702], [6.63, 7.019, 20.363], [1.24, 8.232, 22.352], [8.248, 6.987, 23.944], [6.6, 5.354, 19.084], [8.25, 8.231, 22.355], [3.282, 0.52, 16.578], [3.193, 5.522, 18.334], [7.427, 2.72, 17.333], [8.647, 0.574, 11.098], [2.903, 6.883, 19.857], [6.425, 1.787, 19.918], [4.852, 4.131, 18.638], [7.366, 7.275, 13.167], [9.811, 3.786, 11.057], [1.3, 2.904, 20.358], [8.212, 9.985, 19.775], [8.272, 6.752, 11.484], [6.977, 10.476, 13.148], [2.767, 4.328, 13.109], [1.037, 4.816, 11.143], [11.461, 1.119, 17.636], [5.672, 6.183, 13.727], [2.703, 5.812, 14.839], [1.429, -0.012, 15.842], [0.934, 3.804, 18.538], [6.84, 8.687, 17.881], [9.291, 7.082, 15.901], [7.726, 8.949, 14.288], [4.471, 9.385, 18.452], [4.426, 3.378, 13.845], [10.29, 1.137, 13.248], [8.07, 5.457, 15.623], [6.818, 4.634, 16.942], [10.843, 1.557, 15.153], [10.176, 6.778, 20.282]]}, "run_times": ["melt and quench of 2 cells with the learned potential PET-MAD, 64 runs (174 atoms): 2,159 to 5,844 s each on 4 vCPUs (AMD EPYC, Intel Xeon).", "r²SCAN relaxation, 128 runs (174 atoms): 508 to 2,954 s each on 16 vCPUs (AMD EPYC, Intel Xeon).", "HSE06 single point, 4 runs (174 atoms): 959 to 1,443 s each on 16 vCPUs (AMD EPYC)."]}